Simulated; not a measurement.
{"formula": "Li10AuN3", "space_group": "P-6m2", "property": "effective masses", "method": {"name": "r²SCAN without spin–orbit coupling or phonons, as the bare bands' conductivity masses, averaged over each edge's carriers at 300 K", "program": "The DFT code and BoltzTraP2 26.3.1", "known_error": "In our tests against HSE06 with spin–orbit coupling, r²SCAN's mean masses were 8% off for the electrons of 12 semiconductors and 13% off for the holes of nine, which were mostly too light."}, "notes": ["A carrier's mass is the harmonic mean over directions.", "The distance to the next band is the least at one k-point, among the states within 0.1 eV of the edge.", "Spin–orbit coupling on its heavy atoms can change the masses markedly.", "Coordinates of k are in the reciprocal axes of the conventional cell.", "The remaining notes are on the crystal's structure and ground state.", "With spin–orbit coupling a gap in r²SCAN is usually too narrow, so it needn't be nearer the real one than the gap without."], "caution": "The crystal's structure or ground state is in some doubt; see the notes after the results.", "values": {"electron_mass_mₑ": 0.21, "electron_masses_by_direction_mₑ": {"in the ab plane": 0.64, "along c": 0.089}, "electron_density_of_states_mass_mₑ": 0.31, "effective_density_of_conduction_states_at_300_K_per_cm3": 4.3e+18, "conduction_bottom_at": "A", "distance_to_the_next_conduction_band_eV": 1.18, "hole_mass_mₑ": 1.6, "hole_masses_by_direction_mₑ": {"in the ab plane": 1.3, "along c": 2.9}, "hole_density_of_states_mass_mₑ": 4.0, "effective_density_of_valence_states_at_300_K_per_cm3": 2e+20, "valence_top_at": "near k = (0.33, 0.33, 0.34)", "distance_to_the_next_valence_band_eV": 0.15}, "structure": {"cell": {"a": 7.305, "c": 3.822}, "sites": [["Li", "1a", 0, 0, 0], ["Li", "3j", 0.1667, 0.8333, 0], ["Li", "3j", 0.5519, 0.4481, 0], ["Li", "3k", 0.8411, 0.1589, 0.5], ["Au", "1d", "1/3", "2/3", 0.5], ["N", "3j", 0.8422, 0.1578, 0]], "relaxed_in": "r²SCAN", "starting_structure": "a calculated one, made by putting other elements into a structure from the Materials Project or the Crystallography Open Database and relaxing it with the learned potential PET-OMat"}, "ground_state": {"method": "r²SCAN", "program": "dft", "energy_above_hull_meV_per_atom": 8, "magnetic_order": "none"}, "notes_on_the_results": {"notes": ["The remaining notes are on the crystal's structure and ground state.", "In r²SCAN, a gap as narrow as this crystal's is often half the real one, or less."]}, "run_times": {"this_property": ["r²SCAN single point with band energies, 2 runs (14 atoms, 200 k-points): 9 s (bands at 1 k-point) and 13 s (bands at 42 k-points) on 4 vCPUs (Intel Xeon).", "r²SCAN single point with band energies, 5 runs (14 atoms, 200 k-points): from 6 s (bands at 186 k-points) to 12 s (bands at 320 k-points) on 16 vCPUs (Intel Xeon), summing to 48 s.", "BoltzTraP2, band interpolation and Boltzmann transport (14 atoms, 6 bands, 535 irreducible k-points): 30 s on 4 vCPUs (Intel Xeon).", "Together these used 16 vCPU-minutes."]}}